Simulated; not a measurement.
{"formula": "CuGaTe2", "space_group": "I-42d", "property": "point defect", "of": {"defect": "Te vacancy"}, "method": {"name": "HSE06 supercell at one k-point, with the atoms held where r²SCAN+rVV10 left them after a search in PBEsol, and corrected for its size", "program": "VASP 6.6.1, with our DFT code for the band gap and the permittivities, and pydefect 0.10.1 for the correction", "known_error": "Seven anion vacancies' levels were 0.5 eV from measured ones on average."}, "notes": ["Charges from +2 to −4 were calculated, in a supercell of 48 atoms whose images lie 11.2 Å apart. There, at one mean-value k-point, away from Γ, VASP relaxed 22 defect structures with PBEsol, and then, with r²SCAN+rVV10, the best at each charge that the defect held. A relaxation stops, often at its first step in the second functional, once it is predicted to gain under 4 meV more in the first or 8 meV in the second, and that gain is counted. One that runs out of steps may have up to 50 meV left. The size correction (after Kumagai and Oba) uses a static permittivity of 13.0 to 13.7 by axis.", "The study in r²SCAN has these doubts. A charge more negative than −2 would be unusual for this defect, and isn't counted. Its last electrons may be trapped on the host's atoms beside it. Whether a charge more negative than −2 is stable isn't known, since that turns on an energy that this method can't give. The hybrid ran only on its structures, so a level beside a charge of −4 isn't settled here either.", "Only the nearest neighbours are listed, so longer bonds may be left out.", "The remaining notes are on the crystal's structure and ground state.", "r²SCAN+rVV10 puts Cu's and Ag's filled d levels too high, so such a compound's gap is typically 0.6 to 1.1 eV too narrow, and can close.", "With spin–orbit coupling a gap in r²SCAN+rVV10 is usually too narrow, so it needn't be nearer the real one than the gap without."], "caution": "Some of these results are doubtful; see the notes after them.", "structure": {"cell": {"a": 5.998, "c": 11.964}, "sites": [["Cu", "4a", 0, 0, 0], ["Ga", "4b", 0, 0, 0.5], ["Te", "8d", 0.2383, 0.25, 0.125]], "relaxed_in": "r²SCAN+rVV10", "starting_structure": "a calculated one from the Materials Project"}, "values": {"host_band_gap_eV": 1.39, "stable_charges": [0, -1, -2], "further_charges_may_be_stable": true, "transition_levels": [{"charges": "0/-1", "above_valence_band_eV": null, "below_conduction_band_eV": null}, {"charges": "-1/-2", "above_valence_band_eV": null, "below_conduction_band_eV": null}]}, "ground_state": {"method": "r²SCAN+rVV10", "program": "our DFT code", "energy_above_hull_meV_per_atom": 0, "magnetic_order": "none"}, "notes_on_the_results": {"notes": ["VASP then ran HSE06 on six of the defect's structures and on the perfect cell, with the atoms held. Those are the states that were stable in r²SCAN or might become so, and the hybrid hasn't tested any other charge. The valence-band top is the perfect cell's highest level, moved by r²SCAN's step from its k-point to the true top, and the gap of 1.4 eV is HSE06's by our DFT code. These values leave out spin–orbit coupling, which narrows the ground state's gap by 0.19 eV.", "A carrier that is widely spread in r²SCAN isn't shown to be localised in the hybrid. In so small a cell its exchange with itself and the size correction then make its level too deep, so that isn't settled. In our tests such acceptors came out 0.15 to 0.35 eV deeper than measured.", "As the Fermi level rises through the gap, the defect's charge goes from 0 to −1, then −2. (0/−1) isn't settled, and came out 0.84 eV above the valence-band top and 0.55 eV below the conduction-band bottom. (−1/−2) isn't settled, and came out 0.95 eV above the valence-band top and 0.44 eV below the conduction-band bottom. No positive state was found to be stable in the gap (though the crossing (+2/0) lies only 0.03 eV inside the valence band).", "Counting from the valence-band top, the study from r²SCAN+rVV10's energies, in the same gap, has (+2/0) at 0.25 eV; (0/−1) at 0.40 eV; (−1/−2) at 0.41 eV; (−2/−4) at 1.37 eV. Not all of that study's levels are settled.", "At a charge of 0, its 2 nearest Cu (at first 2.55 Å away) move about 0.5 Å outwards, and its 2 nearest Ga (at first 2.64 Å away) move about 0.6 Å inwards. At a charge of −1, with one unpaired electron and 59% of the atoms' spin on two Ga and two Te, its 2 nearest Cu (at first 2.55 Å away) move about 0.45 Å outwards, and its 2 nearest Ga (at first 2.64 Å away) move about 0.75 Å inwards. At a charge of −2, one Cu atom nearby moves 1.4 Å towards the site, and then has 2 Ga at 2.43 to 2.62 Å and 1 Cu at 2.61 Å, while one other Cu atom moves 0.7 Å towards the site.", "The remaining notes are on the crystal's structure and ground state.", "Learned potentials relaxed some other structures of this formula and put them higher, and DFT didn't calculate them, so one may still be lower."]}, "run_times": {"this_property": ["Our DFT code, r²SCAN single point, 2 runs (8 atoms): 7 s (75 k-points) and 12 s (200 k-points) on 4 vCPUs (AMD EPYC).", "Our DFT code, r²SCAN single point with band energies, 3 runs (8 atoms): from 9 s (147 k-points, bands at 3 k-points) to 21 s (147 k-points, bands at 70 k-points) on 4 vCPUs (AMD EPYC), summing to 39 s.", "Our DFT code, HSE06 single point with band energies (8 atoms, 75 k-points, bands at 2 k-points): 49 s on 16 vCPUs (AMD EPYC).", "Our DFT code, r²SCAN DFPT Γ-point phonons, permittivity and Born charges with their ground state (8 atoms, 147 k-points, further k-points of its own for the field's response): 54 s on 16 vCPUs (AMD EPYC).", "pydefect, finite-size charge corrections, 29 runs: 1 to 4 s each on 4 vCPUs, summing to 73 s.", "Its runs, timed or not, include those on the perfect crystal, and the semilocal search for the defect's structures."]}}